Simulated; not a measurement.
{"formula": "Lu3TaO7", "space_group": "Pnma", "property": "band gap", "method": {"name": "HSE06, without phonons or spin–orbit coupling, but for the values that name the coupling", "program": "dft"}, "notes": ["The change that spin–orbit coupling makes to the gap is from HSE06 made self-consistent with it.", "HSE06's band edges weren't searched for again with the coupling, so its gap with that may really be narrower.", "Coordinates of k are in the reciprocal axes of the conventional cell."], "caution": "The crystal's structure or ground state is in some doubt; see the notes after the results.", "values": {"band_gap_eV": 5.15, "gap_type": "direct", "valence_top_at": "Γ", "conduction_bottom_at": "Γ", "least_direct_gap_eV": 5.15, "band_gap_with_spin_orbit_eV": 5.11, "least_direct_gap_with_spin_orbit_eV": 5.11}, "structure": {"cell": {"a": 7.274, "b": 10.344, "c": 7.428}, "sites": [["Lu", "4c", 0.0177, 0.25, 0.2015], ["Lu", "8d", 0.2483, 0.021, 0.5322], ["Ta", "4c", 0.0024, 0.25, 0.7496], ["O", "4c", 0.2489, 0.25, 0.6552], ["O", "8d", 0.0401, 0.1239, 0.9558], ["O", "8d", 0.0433, 0.6082, 0.4098], ["O", "8d", 0.2405, 0.6158, 0.7681]], "relaxed_in": "r²SCAN", "starting_structure": "a calculated one from the Materials Project"}, "ground_state": {"method": "r²SCAN", "program": "dft", "energy_above_hull_meV_per_atom": 31, "band_gap_eV": 3.93, "band_gap_with_spin_orbit_eV": 3.81, "magnetic_order": "none"}, "notes_on_the_results": {"notes": ["The conduction bands are as low at a point near k = (0, 0.22, 0.25), to within 0.01 eV.", "The remaining notes are on the crystal's structure and ground state.", "Another structure of this formula, one built by analogy with a form of Er₃TaO₇, in space group P-1, lies 22 meV per atom below the crystal.", "The ground state's band edges weren't searched for again with spin–orbit coupling, so its gap with that may be too wide."], "on_the_method": {"known_error": "In our tests on 35 oxides of early transition metals to which it gave over 4 eV, HSE06's gap was always wider than the measured one, mostly an edge of absorption, by 1.0 eV on average."}}, "run_times": {"this_property": ["HSE06 single point with band energies (44 atoms, 12 k-points, bands at 7 k-points): 65 s on 32 vCPUs (Intel Xeon).", "HSE06 single point with band energies (44 atoms, 8 k-points, bands at 1 k-point): 39 s on 16 vCPUs (Intel Xeon).", "HSE06+SOC single point with band energies (44 atoms, 8 k-points, bands at 1 k-point): 6.1 min on 32 vCPUs (Intel Xeon).", "Together these used 4.0 vCPU-hours."]}}